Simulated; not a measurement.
{"material": "amorphous Si₇₈B₂₂ oxynitride with 12% N", "family": "silicate glasses and oxynitrides", "design": {"base": "Si", "second": "B", "second_percent": 22, "third": null, "third_percent": 0, "fourth": null, "fourth_percent": 0, "nitrogen": 12}, "nominal_atomic_percent": {"B": 7.91, "N": 7.69, "O": 56.38, "Si": 28.03}, "method": "The learned potential PET-MAD-S 1.6 cooled 6 melts of about 102 atoms (starting temperature 4400 to 4500 K) at 120 K/ps, with its pressure corrected to DFT's, to 45% of their starting temperature, and then to 300 K in a few ps. r²SCAN+rVV10 then relaxed each glass's atoms and volume at 0 K. Springs kept the hot anions from pairing. So fast a quench leaves more disorder than a real glass has, and the composition may really crystallise or unmix. VASP then calculated the cells in r²SCAN+rVV10 at one k-point, without spin. A cell counts as relaxed if no force is over 0.15 eV/Å. A learned potential proposes how the ions follow a strain or a field, and directions in which it slides are pinned. That can leave one cell's modulus a fifth too high. The moduli are Voigt's averages, an upper bound. Neighbours are counted within 1.32 times the cation's usual distance to its three nearest anions, and their means are over the cations. The mean bond length averages each kind of bond's median. The formation energy is from the elements' crystals and molecules, whose runs had their own cutoff and k-meshes, with no correction. The electrons' responses are plain r²SCAN's. The spectrum is of independent electrons on a finer mesh, with the empty bands raised by HSE06's shift. Tauc's line is fitted where α is 30,000 to 200,000 per cm, and no gap is given where it ends well below the cells' lowest transitions. The index is at 633 nm, from ε∞ in a finite field, with that spectrum's dispersion.", "check_against_measurements": {"summary": "Against measurements on dense films and bulk glasses of oxides and oxynitrides, this method's mean error, and its root-mean-square error in a change, were: density 1% low and 5% (45 cases); Young's modulus 18% low and 21% (29 cases); index 1% high and 3% (34 cases); dielectric constant κ 3% low and 37% (76 cases); Tauc gap 13% low and 23% (31 cases, and 1 with no value). Over amorphous materials of all sorts, they were 1% high and 2% for 50 bond lengths, and 1% high and 13% for 53 coordination numbers. No formation energy or thermal conductivity was compared.", "properties": {"density": {"bar": "met", "least_change_taken_as_resolved": "12%"}, "Young's modulus": {"bar": "missed, with an error in a change of 21% (23% among films), against a bar of 11% and 64% for predicting no change", "least_change_taken_as_resolved": "26%"}, "refractive index": {"bar": "missed, with an error in a change of 4.1% among films, against a bar of 3.5% and 19% for predicting no change", "least_change_taken_as_resolved": "7%"}, "dielectric constant κ": {"bar": "missed, with an error in a change of 37% (45% among films), against a bar of 15% and 90% for predicting no change", "least_change_taken_as_resolved": "57%"}, "Tauc gap": {"bar": "missed, with an error in a change of 23%, against a bar of 9% and 39% for predicting no change", "least_change_taken_as_resolved": "26%"}, "mean bond length": {"bar": "missed, with an error in a change of 2.7% among films, against a bar of 2% and 22% for predicting no change", "least_change_taken_as_resolved": "4%"}, "mean coordination number": {"bar": "missed, with an error in a change of 13% (15% among films), against a bar of 10% and 69% for predicting no change", "least_change_taken_as_resolved": "17%"}}}, "caution": "Some of these results are doubtful; see the notes after them.", "density_g_per_cm3": {"mean": 2.21, "standard_error": 0.039, "cells": 6}, "youngs_modulus_gpa": {"mean": 70.077, "standard_error": 4.017, "cells": 6}, "refractive_index": {"mean": 1.506, "standard_error": 0.011, "cells": 4}, "static_dielectric_constant": {"mean": 3.917, "standard_error": 0.086, "cells": 4}, "tauc_gap_ev": {"mean": 6.666, "standard_error": 0.177, "cells": 4}, "mean_coordination": {"mean": 3.759, "standard_error": 0.012, "cells": 6}, "mean_bond_length_angstrom": {"mean": 1.595, "standard_error": 0.002, "cells": 6}, "formation_energy_ev_per_atom": {"mean": -2.604, "standard_error": 0.012, "cells": 6}, "reuss_lower_bound_on_youngs_modulus_gpa": 62.447, "neighbours": {"B": {"N": {"number": 0.653, "median_distance_angstrom": 1.468}, "O": {"number": 2.306, "median_distance_angstrom": 1.368}}, "N": {"B": {"number": 0.681, "median_distance_angstrom": 1.468}, "Si": {"number": 2.191, "median_distance_angstrom": 1.724}}, "O": {"B": {"number": 0.328, "median_distance_angstrom": 1.368}, "Si": {"number": 1.678, "median_distance_angstrom": 1.623}}, "Si": {"N": {"number": 0.602, "median_distance_angstrom": 1.724}, "O": {"number": 3.386, "median_distance_angstrom": 1.623}}}, "spectrum": {"note": "Near and below the gap it includes the defect states that so fast a quench leaves.", "photon_energy_ev": [5.7, 6.2, 6.7, 7.2, 7.7, 8.2, 8.7, 9.2, 9.7], "epsilon_2": [0.005, 0.022, 0.06, 0.099, 0.2, 0.334, 0.642, 0.923, 1.305]}, "notes_on_the_results": {"known_limit": "Over the 6 cells of amorphous Si₇₈B₂₂ oxynitride with 12% N, 3 of the 49 B atoms have only two neighbours. The learned potential's fast quench often leaves such atoms, so boron's coordination here, and the properties that depend on it, needn't be a real glass's.", "remarks": ["HSE06's highest filled and lowest empty levels at Γ, which may be a defect's, lie 6.35, 4.67, 5.25, 5.51 eV apart in the cells. It puts the six levels on each side of the gap 0.99 eV further apart, on average, than r²SCAN does.", "Tauc's line is fitted to the cells' mean r²SCAN spectrum of independent electrons, raised by that much, where α is 30,000 to 200,000 cm⁻¹. α first reaches 10,000 cm⁻¹ at 6.70 eV and 100,000 cm⁻¹ at 8.40 eV.", "The cells' own indices are 1.475, 1.508, 1.512, 1.529, and those cells' mean density is 2.175 g/cm³."]}, "run_times": ["melt and quench on the learned potential PET-MAD-S 1.6 (with VASP's single points, to correct its pressure), 6 runs (100 to 103 atoms): 5,930 to 8,132 s each on 4 vCPUs (AMD EPYC).", "r²SCAN+rVV10 relaxation in VASP, 6 runs (100 to 103 atoms): 277 to 643 s each on 16 vCPUs (AMD EPYC, Intel Xeon).", "r²SCAN response to a field in VASP, 4 runs (100 to 103 atoms): 939 to 1,726 s each on 16 vCPUs (AMD EPYC, Intel Xeon).", "r²SCAN response to a field in VASP (again, by damped steps, as the Born charges had missed their sum rule) (100 atoms): 1,096 s on 16 vCPUs (Intel Xeon).", "r²SCAN+rVV10 force constants in VASP, 4 runs (100 to 103 atoms): 443 to 1,444 s each on 16 vCPUs (AMD EPYC, Intel Xeon).", "r²SCAN+rVV10 elastic constants in VASP, 6 runs (100 to 103 atoms): 627 to 1,060 s each on 16 vCPUs (AMD EPYC, Intel Xeon).", "HSE06 levels in VASP, 4 runs (100 to 103 atoms): 96 to 189 s each on 16 vCPUs (AMD EPYC).", "r²SCAN optical spectrum in VASP, 4 runs (100 to 103 atoms): 392 to 732 s each on 16 vCPUs (AMD EPYC)."]}